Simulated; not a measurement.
{"material": "amorphous Sn₇₁Ga₂₁In₈ oxide", "nominal_atomic_percent": {"Ga": 7.36, "In": 2.8, "O": 64.97, "Sn": 24.87}, "how_its_cells_were_made": "The learned potential PET-MAD-S 1.6 cooled 6 melts of about 99 atoms (starting temperature 3400 to 3700 K) at 74 to 81 K/ps, with its pressure corrected to DFT's, to 45% of their starting temperature, and then to 300 K in a few ps. VASP, in r²SCAN+rVV10 without spin, then relaxed each glass's atoms and volume at 0 K. Springs kept the hot anions from pairing. So fast a quench leaves more disorder than a real glass has, and the composition may really crystallise or unmix.", "cell": "Number 3 of 6. One cell's values scatter about the glass's.", "atoms_in_the_cell": {"Ga": 8, "In": 2, "O": 65, "Sn": 25}, "structure": {"method": "A learned potential's quench, last relaxed in r²SCAN+rVV10 by our DFT code.", "cubic_cell_side_angstrom": 10.746, "positions_angstrom": {"Ga": [[3.88, 0.55, 4.99], [10.06, 1.13, 0.34], [7.41, 2.97, 0.85], [4.83, 2.43, 2.91], [6.27, 6.05, 10.67], [2.65, 8.25, 6.17], [7.19, 5.31, 7.42], [7.93, 7.9, 5.59]], "In": [[4.87, 3.3, 8.84], [7.24, 0.71, 9.14]], "O": [[2.87, 10.4, 2.09], [8.14, 9.73, 5.73], [2.73, 4.38, 5.38], [0.15, 1.81, 5.29], [3.0, 7.08, 4.59], [2.28, 6.19, 2.04], [7.75, 4.77, 0.47], [1.12, 1.42, 0.18], [1.01, 7.55, 6.8], [9.09, 6.77, 4.74], [7.53, 5.93, 2.89], [6.99, 7.61, 0.94], [1.22, 8.45, 2.11], [6.62, 10.41, 0.24], [3.55, 1.72, 9.36], [4.65, 8.61, 2.19], [3.21, 1.28, 6.55], [5.42, 4.69, 7.29], [5.16, 7.52, 9.6], [1.26, 8.58, 9.74], [2.71, 3.81, 8.03], [1.03, 3.17, 2.92], [8.4, 4.24, 8.39], [6.61, 8.41, 4.23], [0.24, 0.76, 2.61], [10.24, 6.86, 9.77], [5.98, 10.01, 8.11], [2.27, 3.7, 0.47], [5.72, 0.37, 5.44], [8.28, 1.34, 4.42], [9.62, 7.77, 1.83], [5.58, 2.97, 4.7], [5.62, 0.48, 2.83], [7.62, 4.09, 5.92], [4.07, 1.77, 1.25], [10.67, 9.54, 4.59], [9.03, 4.07, 3.59], [0.07, 4.21, 6.64], [3.91, 9.91, 10.08], [7.39, 6.33, 9.16], [8.31, 9.92, 2.59], [3.78, 4.09, 2.67], [9.14, 1.47, 9.53], [8.51, 1.48, 7.02], [0.48, 5.77, 4.1], [6.48, 2.36, 10.17], [2.61, 6.51, 10.33], [4.95, 4.79, 10.16], [9.94, 10.04, 0.59], [8.35, 9.04, 9.28], [3.21, 1.76, 3.82], [5.51, 5.82, 4.43], [9.25, 7.15, 7.22], [3.09, 9.62, 4.89], [6.69, 7.12, 6.75], [6.44, 3.24, 2.36], [10.51, 10.14, 7.57], [3.02, 9.41, 7.67], [0.79, 1.9, 7.95], [3.67, 7.05, 7.23], [10.66, 3.79, 9.58], [10.46, 5.42, 1.14], [5.19, 6.01, 1.5], [5.78, 1.77, 7.72], [9.03, 2.2, 1.49]], "Sn": [[1.78, 2.8, 9.56], [0.88, 7.09, 0.58], [2.91, 8.6, 3.14], [2.11, 4.8, 3.48], [2.13, 1.59, 1.99], [6.67, 8.16, 8.51], [9.53, 5.97, 2.86], [3.26, 8.1, 9.25], [4.26, 5.66, 5.97], [4.13, 0.25, 8.19], [6.01, 7.22, 2.77], [6.81, 2.09, 6.02], [9.73, 2.8, 8.02], [4.71, 10.55, 1.1], [10.56, 6.12, 6.01], [7.01, 10.41, 4.02], [6.95, 4.36, 3.99], [10.45, 8.38, 8.38], [9.94, 2.32, 3.42], [8.14, 9.14, 0.65], [9.27, 5.18, 10.06], [1.8, 2.85, 6.45], [3.57, 5.1, 0.83], [10.35, 9.57, 2.64], [9.84, 0.1, 5.88]]}}, "density": {"method": "The volume that VASP's r²SCAN+rVV10 gave after the learned potential's quench.", "known_error": "It was 4% from the measured density (root mean square) in 45 oxide glasses and dense films.", "g_per_cm3": 6.42}, "thermal_conductivity": {"method": "Calculated by the harmonic theory of Allen and Feldman, in r²SCAN+rVV10 without spin, by our plane-wave PAW DFT code. That relaxed the cell's atoms again at its volume, to 0.003 eV/Å, and found its force constants by perturbation theory, at 500 eV and Γ. They were interpolated to 4×4×4 wavevectors, with the long-ranged forces of the Born charges. A mode's diffusivity sums its couplings to the others by the heat flux, and we gave that sum's delta function a Gaussian's standard deviation of 1.1 meV, which is four spacings of the lower half of the modes. The modes have Bose–Einstein statistics, and the structure is frozen at every temperature. Anharmonicity, the long free paths of sound waves, any electrons' heat and a film's interfaces are left out.", "known_error": "It usually reads low, and it failed its check on films. For about 55 bulk oxide glasses at room temperature, it gave a median 0.8 of the measured value, and 0.65 to 1.1 for eight in ten. About a quarter of those were measured as diffusivities, which we multiplied by our own heat capacities. For 19 oxide and nitride films the median was 0.8 too, but that range was 0.5 to 1.6, and it predicted the changes between one laboratory's films no better than assuming none. In–Zn and In–Ga–Zn oxides read 0.45 to 0.75, and no oxide of Hf or Zr could be checked. Other temperatures are nearly unchecked, and the cold values can be much lower still, as Si₃N₄'s was at 100 K.", "at_300_k_w_per_m_k": 0.858, "along_x_y_and_z_at_300_k_w_per_m_k": [0.874, 0.822, 0.877], "by_temperature_w_per_m_k": {"100 K": 0.466, "150 K": 0.621, "200 K": 0.729, "250 K": 0.804, "300 K": 0.858, "400 K": 0.923, "500 K": 0.959, "600 K": 0.981}}, "dielectric_response": {"method": "Perturbation theory in r²SCAN+rVV10 by our DFT code, on a shifted 2×2×2 mesh, with the ions' part from the harmonic modes at Γ. One soft mode can dominate that part in a cell.", "known_error": "These weren't themselves checked against measurements. In 356 oxide cells both constants were a median 2% above those of a method in VASP, whose static constant erred by about 25% against measured oxides. That one was 1.6 to 1.8 times too high for five of nine films with much La or Zr, and only 0.4 to 0.6 of the four highest measured constants, those of Nb₂O₅, SrTa₂O₆, LaLuO₃ and a bismuth borate.", "electronic_dielectric_constant": 4.26, "static_dielectric_constant": 14.6, "mean_born_charges_e": {"Ga": 3.12, "In": 3.36, "O": -2.08, "Sn": 4.14}}, "run_times": ["r²SCAN+rVV10 relaxation, perturbation theory with a field and Allen–Feldman sums in our DFT code (100 atoms): 682 s on 16 vCPUs (AMD EPYC)."]}